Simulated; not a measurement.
{"formula": "Ti8Pd3Ag", "space_group": "P4/mmm", "property": "relaxed structure and formation energy", "method": {"name": "r²SCAN", "program": "dft", "known_error": "On alloys and other crystals with few anions or none in our tests, it missed measured formation enthalpies by 0.05 eV per atom and volumes by 1.5% on average. Its competing phases and elements may have used any of our builds. Put on one zero, their energies agreed within 0.13 meV per atom in nine of ten, but about one magnetic run in fifty ended in another state."}, "notes": ["A learned potential took the relaxation's first steps, and DFT finished it. No distortion of lower symmetry was looked for, except any that an order of spins or orbitals brings, so the crystal may be unstable against one.", "The hull is built from a list of measured and predicted phases of these elements, in the same method. Most of those were relaxed by a learned potential and then loosely by DFT, which in a few left the potential's cell as it was.", "In our tests the cohesive energies of 22 transition metals missed by 0.4 eV per atom on average, and a compound carries its elements' errors in proportion.", "The states at the Fermi level are averaged over about 0.1 eV.", "A label such as Ti1 counts that element's sites, in the structure's order.", "The formation energy is relative to ω-Ti (lower in r²SCAN than its usual form), fcc Pd (ferromagnetic in r²SCAN, unlike the real metal; the moments lower that metal by about 10 meV per Pd atom) and fcc Ag.", "Our list of phases has no other structure of this formula, so none was compared."], "structure": {"cell": {"a": 3.072, "c": 20.675}, "sites": [["Ti", "2g", 0, 0, 0.1637], ["Ti", "2g", 0, 0, 0.3238], ["Ti", "2h", 0.5, 0.5, 0.08], ["Ti", "2h", 0.5, 0.5, 0.4087], ["Pd", "1a", 0, 0, 0], ["Pd", "2h", 0.5, 0.5, 0.2439], ["Ag", "1b", 0, 0, 0.5]], "relaxed_in": "r²SCAN", "before_relaxation": {"source": "a guess, made by putting other elements into another crystal's structure, and relaxing or resizing it with learned potentials", "space_group": "P4/mmm", "cell": {"a": 3.086, "c": 20.537}, "sites": [["Ti", "2g", 0, 0, 0.1646], ["Ti", "2g", 0, 0, 0.3252], ["Ti", "2h", 0.5, 0.5, 0.0803], ["Ti", "2h", 0.5, 0.5, 0.4101], ["Pd", "1a", 0, 0, 0], ["Pd", "2h", 0.5, 0.5, 0.2449], ["Ag", "1b", 0, 0, 0.5]]}}, "values": {"formation_energy_eV_per_atom": -0.343, "energy_above_hull_meV_per_atom": 7, "cohesive_energy_eV_per_atom": 4.73, "band_gap_eV": 0.0, "states_at_fermi_level_per_eV_per_atom": 0.61, "unenhanced_sommerfeld_coefficient_mJ_per_K2_per_mol_of_atoms": 1.43, "density_g_per_cm3": 6.89, "volume_Å3_per_atom": 16.26, "magnetic_order": "none", "dimensions_of_bonding": 3, "is_polar": false, "nearest_neighbours_Å": {"Ti–Pd": 2.73, "Ti–Ti": 2.78, "Ti–Ag": 2.88}, "neighbours": {"Ti1, Ti2 and Ti3": "4 Pd at 2.73 Å and 9 Ti at 2.78 to 3.31 Å", "Ti4": "8 Ti (4 at 2.79 and 4 at 3.07 Å) and 4 Ag at 2.88 Å", "Pd1 and Pd2": "8 Ti at 2.73 Å and 4 Pd at 3.07 Å", "Ag": "8 Ti at 2.88 Å and 4 Ag at 3.07 Å [cuboctahedron]"}, "lowest_mixture_of_other_formulas": [{"formula": "Ti2Pd", "space_group": "I4/mmm", "share_of_atoms": 0.667, "formation_energy_eV_per_atom": -0.453, "structure_is_from": "the Materials Project"}, {"formula": "Ti8PdAg3", "space_group": "P4/mmm", "share_of_atoms": 0.333, "formation_energy_eV_per_atom": -0.143, "structure_is_by_analogy": true}], "energy_above_that_mixture_meV_per_atom": 7}, "notes_on_the_results": {"notes": ["The relaxed crystal is itself among the listed phases, one built by analogy with a form of Zr₈Pd₃Ag.", "No lower state came from starting with parallel spins."]}, "run_times": {"relaxation_and_ground_state": ["The learned potential PET-MAD, first guess at the structure, which DFT may not use (12 atoms): 12 s on 4 vCPUs (Intel Xeon).", "r²SCAN single point, 5 runs (12 atoms): from 10 s (162 k-points, light settings) to 22 s (512 k-points) on 4 vCPUs (AMD EPYC), summing to 84 s.", "r²SCAN relaxation (12 atoms, 196 k-points, 6 steps): 11 s on 16 vCPUs (AMD EPYC).", "r²SCAN single point with band energies (12 atoms, 242 k-points, bands at 126 k-points): 12 s on 16 vCPUs (Intel Xeon).", "Together these used 13 vCPU-minutes."]}}